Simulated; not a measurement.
{"formula": "TaFeAs", "space_group": "Pnma", "property": "band gap", "method": {"name": "HSE06, without phonons or spin–orbit coupling", "program": "dft", "known_error": "In our tests HSE06 closed several narrow gaps, of up to 0.3 eV, and an optical one of 0.75 eV. A zero can also be false where the real crystal has a lower symmetry."}, "notes": ["The run keeps the crystal's symmetry, so it could miss a gap that needs orbitals or charges to order.", "The remaining notes are on the crystal's structure and ground state.", "A real form can lie above another if it is made at high pressure or temperature. DFT can also misrank two forms, as r²SCAN puts rutile above anatase, and hcp Co above bcc.", "r²SCAN puts the magnetic metals Cr, Fe and Co too low in energy beside many of their compounds, so one that has been made can seem unstable, most of all where that element is among its competing phases.", "r²SCAN can give a metal moments that are too large, or that the real one lacks, and can choose the wrong order."], "caution": "Some of these results are doubtful; see the notes after them.", "structure": {"cell": {"a": 6.289, "b": 3.715, "c": 7.152}, "sites": [["Ta", "4c", 0.0214, 0.25, 0.1772], ["Fe", "4c", 0.1464, 0.25, 0.565], ["As", "4c", 0.2746, 0.25, 0.8789]], "relaxed_in": "r²SCAN", "starting_structure": "a calculated one from the Materials Project"}, "values": {"band_gap_eV": 0.0}, "ground_state": {"method": "r²SCAN", "program": "dft", "energy_above_hull_meV_per_atom": 160, "band_gap_eV": 0.0, "band_gap_with_spin_orbit_eV": 0.0, "magnetic_order": "antiferromagnetic"}, "notes_on_the_results": {"notes": ["The moments change markedly in HSE06: one on Fe is 2.40 μB, against 1.49 μB in r²SCAN.", "The remaining notes are on the crystal's structure and ground state.", "Another structure of this formula, one from Alexandria in space group F-43m, lies 107 meV per atom below the crystal.", "In its magnetic order, a distortion shifts atoms by up to 0.01 Å, which is averaged out in the structure that is given."]}, "run_times": {"this_property": ["HSE06 single point with band energies (24 atoms, 60 k-points, bands at 10 k-points, spin-polarised): 41 min on 32 vCPUs (AMD EPYC).", "HSE06 single point (24 atoms, 60 k-points, spin-polarised): 14 min on 32 vCPUs (AMD EPYC).", "Together these used 29 vCPU-hours."]}}